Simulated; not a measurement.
{"formula": "CrHfSnO6", "space_group": "P-31c", "property": "relaxed structure and formation energy", "method": {"name": "r²SCAN+U (U = 1 eV on Cr)", "program": "dft", "known_error": "On oxides and halides with a U in our tests, it missed measured formation enthalpies by 0.03 eV per atom and volumes by 1% on average. Its competing phases and elements may have used any of our builds. Put on one zero, their energies agreed within 0.13 meV per atom in nine of ten, but about one magnetic run in fifty ended in another state."}, "notes": ["A learned potential took the relaxation's first steps, and DFT finished it. No distortion of lower symmetry was looked for, except any that an order of spins or orbitals brings, so the crystal may be unstable against one.", "The values with spin–orbit coupling rest on a further run, with no atom moved and the spins started along c. All the others leave it out.", "The hull is built from a list of measured and predicted phases of these elements, in the same method. Most of those were relaxed by a learned potential and then loosely by DFT, which in a few left the potential's cell as it was.", "The energies of the metals with a U, and of O₂, F₂ and Cl₂, each have a shift that is fitted to measured formation enthalpies.", "Through its 6 O, Cr shares edges with 3 Hf, and corners with 6 Sn. Through its 6 O, Hf shares edges with 3 Cr, and corners with 6 Sn. Through its 6 O, Sn shares corners with 6 Cr and 6 Hf.", "Our list of phases has no other structure of this formula, so none was compared.", "r²SCAN+U can choose the wrong magnetic order, or give one to a crystal that really has none."], "caution": "Some of these results are doubtful; see the notes after them.", "values": {"formation_energy_eV_per_atom": -2.502, "energy_above_hull_meV_per_atom": 147, "band_gap_eV": 0.36, "gap_is_direct": false, "least_direct_gap_eV": 0.61, "density_g_per_cm3": 7.37, "volume_Å3_per_atom": 11.14, "magnetic_order": "ferromagnetic", "kind_of_order_is_decided_in_this_method": true, "net_moment_μB_per_formula_unit": 2.0, "formation_energy_with_spin_orbit_eV_per_atom": -2.498, "band_gap_with_spin_orbit_eV": 0.36, "dimensions_of_bonding": 3, "is_polar": false, "nearest_neighbours_Å": {"Cr–O": 1.92, "Hf–O": 2.07, "Sn–O": 2.09}, "neighbours": {"Cr": "6 O at 1.92 Å [CrO₆ octahedron]", "Hf": "6 O at 2.07 Å [HfO₆ octahedron, angles 81 to 96°]", "Sn": "6 O at 2.09 Å [SnO₆ octahedron]", "O": "1 Cr at 1.92 Å, 1 Hf at 2.07 Å and 1 Sn at 2.09 Å"}, "shortest_distances_of_other_pairs_Å": {"Cr–Hf": 2.95, "Cr–Sn": 3.69, "Hf–Sn": 3.69}, "lowest_mixture_of_other_formulas": [{"formula": "CrO2", "space_group": "P4_2/mnm", "share_of_atoms": 0.333, "formation_energy_eV_per_atom": -2.077, "structure_is_from": "the Materials Project"}, {"formula": "HfO2", "space_group": "P2_1/c", "share_of_atoms": 0.333, "formation_energy_eV_per_atom": -3.9, "structure_is_from": "the Materials Project"}, {"formula": "SnO2", "space_group": "P4_2/mnm", "share_of_atoms": 0.333, "formation_energy_eV_per_atom": -1.968, "structure_is_from": "the Materials Project"}], "energy_above_that_mixture_meV_per_atom": 147}, "structure": {"cell": {"a": 5.107, "c": 8.88}, "sites": [["Cr", "2c", "1/3", "2/3", 0.25], ["Hf", "2d", "2/3", "1/3", 0.25], ["Sn", "2b", 0, 0, 0], ["O", "12i", 0.0218, 0.3514, 0.1298]], "relaxed_in": "r²SCAN+U (U = 1 eV on Cr)", "before_relaxation": {"source": "a calculated one from the Alexandria database", "space_group": "P-31c", "cell": {"a": 5.166, "c": 8.996}, "sites": [["Cr", "2c", "1/3", "2/3", 0.25], ["Hf", "2d", "2/3", "1/3", 0.25], ["Sn", "2b", 0, 0, 0], ["O", "12i", 0.0182, 0.3508, 0.1301]]}}, "notes_on_the_results": {"notes": ["The formation energy is relative to Cr's fitted energy, hcp Hf, grey Sn and O₂'s fitted energy.", "The gap depends on the magnetic order: on the k-points of the final runs in r²SCAN+U, an order with opposed spins at +5.5 meV per Cr has a gap about 0.3 eV wider than the given order's.", "Occupations of the d shells' natural orbitals, out of 1 for each spin, with U = 1 eV on Cr: Cr, majority 0.97 × 2, 0.39 × 2, 0.38 and minority 0.32 × 2, 0.19, 0.14 × 2.", "The electrons with a U may settle in several states, and this is the lowest that a search found in this cell.", "The band gap is indirect, from M to Γ. Both edges of the gap belong to the majority spin. The least direct gap within one spin lies at Γ.", "In our tests on oxides of tetravalent or pentavalent Cr, so narrow a gap in r²SCAN with a U was typically a quarter of HSE06's. So it may be several times too narrow, though the only one that we could set against measurement was too wide."]}, "run_times": {"relaxation_and_ground_state": ["The learned potential PET-OMat, first guess at the structure, which DFT may not use (18 atoms): 9 s on 4 vCPUs (AMD EPYC).", "r²SCAN+U single point, 15 runs (18 atoms): from 9 s (48 k-points, spin-polarised, light settings) to 51 s (48 k-points, spin-polarised) on 4 vCPUs (AMD EPYC), summing to 5.7 min.", "r²SCAN+U single point, 13 runs (spin-polarised): from 11 s (18 atoms, 192 k-points, light settings) to 2.4 min (72 atoms, 80 k-points) on 16 vCPUs (AMD EPYC), summing to 8.5 min.", "r²SCAN+U search for the lowest filling of the orbitals, 2 runs (18 atoms, 18 k-points, spin-polarised, light settings): 11 to 65 s each on 4 vCPUs (AMD EPYC).", "r²SCAN+U relaxation (18 atoms, 144 k-points, spin-polarised, 6 steps): 19 s on 16 vCPUs (AMD EPYC).", "r²SCAN+U single point with band energies, 2 runs (18 atoms, 320 k-points, spin-polarised): 15 s (bands at 9 k-points) and 22 s (bands at 72 k-points) on 16 vCPUs (AMD EPYC).", "r²SCAN+U single point with band energies (18 atoms, 75 k-points, bands at 14 k-points, spin-polarised): 18 s on 4 vCPUs (AMD EPYC).", "r²SCAN+U+SOC single point with band energies (18 atoms, 75 k-points, bands at 14 k-points): 19 s on 16 vCPUs (AMD EPYC).", "Together these used 3.1 vCPU-hours."]}}